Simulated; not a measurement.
{"formula": "VFePt3", "space_group": "C2/c", "property": "Bader charges", "method": {"name": "r²SCAN, with Bader's analysis of the density", "program": "our DFT code", "known_error": "In our tests on over 100 crystals, our DFT code's and VASP's mean charges of an element differed by 0.01 e in the median, and by about 0.3 e at most, in perchlorates, where our DFT code's match a calculation with all the electrons."}, "notes": ["Sites are numbered by element in the order of the structure's list, and are given only where an element's atoms differ by 0.05 e or more.", "A Bader charge is not an oxidation state: in a salt it's usually smaller, and in an alloy it also counts how the atoms share the space.", "Our own script averages the atoms' charges, and gives any maximum of the density on a bond between two like atoms of a non-metal or metalloid to those atoms.", "Electrons between the atoms, as in an electride, count as an atom's unless the density has a maximum there.", "The values leave out spin–orbit coupling.", "The remaining notes are on the crystal's structure and ground state.", "r²SCAN puts the magnetic metals Cr, Fe and Co too low in energy beside many of their compounds, so one that has been made can seem unstable, most of all where that element is among its competing phases.", "r²SCAN can give a metal moments that are too large, or that the real one lacks, and can choose the wrong order."], "values": {"mean_charges_e": {"V": 1.32, "Fe": 0.74, "Pt": -0.69}, "charges_of_unlike_sites_e": {"Pt1": -0.56, "Pt2": -0.89, "Pt3": -0.61}, "mean_basin_volumes_Å3": {"V": 9.3, "Fe": 10.3, "Pt": 17.4}}, "structure": {"cell": {"a": 4.673, "b": 13.87, "c": 4.67, "beta": 108.42}, "sites": [["V", "4e", 0, 0.1472, 0.25], ["Fe", "4e", 0, 0.3509, 0.25], ["Pt", "4e", 0, 0.5557, 0.25], ["Pt", "4e", 0, 0.7495, 0.25], ["Pt", "4e", 0, 0.9441, 0.25]], "relaxed_in": "r²SCAN", "starting_structure": "a calculated one from the Alexandria database"}, "ground_state": {"method": "r²SCAN", "program": "our DFT code", "energy_above_hull_meV_per_atom": 38, "magnetic_order": "ferrimagnetic"}, "run_times": {"this_property": ["Our DFT code, r²SCAN single point with Bader charges (10 atoms, 756 k-points, spin-polarised): 74 s on 16 vCPUs (AMD EPYC)."]}}